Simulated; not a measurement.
{"formula": "LiAc2MoO6", "space_group": "P2_1/c", "property": "band gap", "method": {"name": "HSE06, without phonons or spin–orbit coupling", "program": "dft", "known_error": "In our one test on a magnet of a 4d or 5d metal HSE06's gap was about 2 eV wider than the measured one, and in 44 magnetic insulators of 3d metals it missed by 0.7 eV on average."}, "notes": ["Spin–orbit coupling, which is left out, may change this gap.", "An atomic sphere holds only a third to three quarters of a 4d or 5d ion's spin.", "The remaining notes are on the crystal's structure and ground state.", "The gap in r²SCAN+U may be too narrow, but a U on Mo or W can also open a gap in a crystal that is really a metal.", "r²SCAN+U can choose the wrong magnetic order, or give one to a crystal that really has none.", "A U can give moments to a compound with one d electron that really has none, as it does the metal SrVO₃, and VO₂, whose ions really pair."], "caution": "Some of these results are doubtful; see the notes after them.", "structure": {"cell": {"a": 5.724, "b": 5.634, "c": 9.977, "beta": 125.5}, "sites": [["Li", "2a", 0, 0, 0], ["Ac", "4e", 0.2504, 0.0293, 0.7466], ["Mo", "2d", 0.5, 0, 0.5], ["O", "4e", 0.1918, 0.0056, 0.2585], ["O", "4e", 0.2598, 0.71, 0.0348], ["O", "4e", 0.3303, 0.2329, 0.0351]], "relaxed_in": "r²SCAN+U (U = 2.7 eV on Mo)", "starting_structure": "a guess, made by putting other elements into another crystal's structure, and relaxing or resizing it with learned potentials"}, "values": {"band_gap_eV": 1.5, "gap_type": "direct", "valence_top_at": "Γ", "conduction_bottom_at": "Γ", "least_direct_gap_eV": 1.5, "band_gap_with_spin_orbit_eV": null, "sizes_of_the_largest_moments_within_atomic_spheres_μB": {"Mo": 0.5}}, "ground_state": {"method": "r²SCAN+U", "program": "dft", "energy_above_hull_meV_per_atom": 0, "band_gap_eV": 1.18, "band_gap_with_spin_orbit_eV": 1.17, "magnetic_order": "ferromagnetic"}, "notes_on_the_results": {"notes": ["Both edges belong to the majority spin.", "HSE06 can hold up moments and open a false gap in a compound of a 4d or 5d metal that is really a metal, as many ruthenates and molybdates are.", "HSE06 with spin–orbit coupling isn't set up here for magnets. The change that the coupling makes in r²SCAN+U would leave a gap of 1.49 eV, but what it does to this partly filled shell there needn't hold in HSE06."]}, "run_times": {"this_property": ["HSE06 single point with band energies, 2 runs (20 atoms, 36 k-points, bands at 6 k-points, spin-polarised): 48 s to 1.9 min each on 32 vCPUs.", "PBEsol+U single point, 2 runs (20 atoms, 12 k-points, spin-polarised): 26 to 30 s each on 4 vCPUs (Intel Xeon).", "PBEsol+U search for the lowest filling of the orbitals (20 atoms, 12 k-points, spin-polarised, light settings): 3.4 min on 4 vCPUs (Intel Xeon).", "Together these used 1.7 vCPU-hours."]}}